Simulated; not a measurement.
{"formula": "Cu6CoO8", "space_group": "Fm-3m", "property": "magnetic moments under pressure", "method": {"name": "r²SCAN+U (U = 2.3 eV on Co), from cells of slightly less and more volume with the shape and atoms relaxed, at 0 K", "program": "dft", "known_error": "In our tests of r²SCAN on three strongly magnetic metals, the net moment's fall with pressure was within 12% of the measured one in two of them, but three times too small in YFe₂, and in 29 crystals whose d ln m/d ln V was 1 or more, another meta-GGA found no magnetic order in half, and typically differed by a factor of two in the rest."}, "notes": ["The remaining notes are on the crystal's structure and ground state.", "r²SCAN binds monovalent Cu in oxides too weakly against divalent Cu and the metal, by about 0.1 eV for each Cu atom in our test against measurement. So it makes Cu₂O unstable against CuO and Cu, though the real one is stable.", "r²SCAN+U can choose the wrong magnetic order, or give one to a crystal that really has none."], "caution": "The crystal's structure or ground state is in some doubt; see the notes after the results.", "structure": {"cell": {"a": 8.998}, "sites": [["Cu", "24d", 0, 0.25, 0.25], ["Co", "4a", 0, 0, 0], ["O", "32f", 0.141, 0.141, 0.141]], "relaxed_in": "r²SCAN+U (U = 2.3 eV on Co)", "starting_structure": "a calculated one, made by putting other elements into a structure from the Materials Project or the Crystallography Open Database and relaxing it with the learned potential PET-OMat"}, "values": {"log_moment_slope_with_log_volume": 0.46, "hydrostatic_bulk_modulus_GPa": 153}, "ground_state": {"method": "r²SCAN+U", "program": "dft", "energy_above_hull_meV_per_atom": 35, "magnetic_order": "antiferromagnetic", "kind_of_order_is_decided_in_this_method": false}, "notes_on_the_results": {"notes": ["With 2% less and more volume (steps of 0.02 in ln V), and the shape and atoms relaxed, in the same magnetic order, the pressure changes by +3.20 and −2.92 GPa, which is a bulk modulus of 153 GPa.", "The integral of the spin density's size, which is 0.37 μB per atom, changes by −0.94% when squeezed and by +0.92% when stretched, so d ln m/d ln V is 0.46.", "The remaining notes are on the crystal's structure and ground state.", "One compound that might be among its lowest competing phases, Cu₅Co₁₉O₃₂ (structure by analogy, space group R3m, with 56 atoms in its primitive cell), went uncalculated, so the energy above the hull may be too low.", "The magnetic order is undecided, since the orders that were compared may have ended in different structures or states.", "In its magnetic order, a distortion strains the crystal by up to 0.4% and shifts atoms by up to 0.04 Å, which is averaged out in the structure that is given.", "The crystal comes out as a metal with its U, which suits insulators: a U favours moments, and an order of charges or orbitals that would open a gap can be missed."]}, "run_times": {"this_property": ["r²SCAN+U relaxation in a fixed cell, 7 runs (30 atoms, 256 k-points, spin-polarised): from 2.2 min (2 steps) to 14 min (4 steps) on 16 vCPUs, summing to 58 min."]}}